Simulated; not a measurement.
{"formula": "Ba2SiS4", "space_group": "P2_1/c", "property": "refractive index and optical absorption", "method": {"name": "r²SCAN+rVV10 by independent particles, moved to HSE06's gap, without excitons, local fields, phonons or spin–orbit coupling", "program": "dft", "known_error": "In our tests on 54 crystals with direct gaps over 1.2 eV, it missed the refractive index measured below the gap by 3% on average, while Abbe numbers were about a quarter too high, and absorption near the edge was often only half the measured."}, "notes": ["Coordinates of k are in the reciprocal axes of the conventional cell.", "The remaining notes are on the crystal's structure and ground state.", "The gap in r²SCAN+rVV10 is typically 20 to 30% too narrow, by our tests."], "caution": "The crystal's structure or ground state is in some doubt; see the notes after the results.", "structure": {"cell": {"a": 8.234, "b": 8.378, "c": 11.785, "beta": 113.74}, "sites": [["Ba", "4e", 0.0418, 0.1911, 0.3488], ["Ba", "4e", 0.4142, 0.1209, 0.1622], ["Si", "4e", 0.2975, 0.6915, 0.9913], ["S", "4e", 0.1, 0.6294, 0.4538], ["S", "4e", 0.2537, 0.504, 0.0996], ["S", "4e", 0.2757, 0.6066, 0.8163], ["S", "4e", 0.449, 0.2, 0.9086]], "relaxed_in": "r²SCAN+rVV10", "starting_structure": "a guess, made by putting other elements into another crystal's structure, and relaxing or resizing it with learned potentials"}, "values": {"refractive_index_at_long_wavelengths": 2.17, "electronic_permittivity": 4.71, "refractive_index_at_589_nm": 2.25, "refractive_index_at_589_nm_by_polarisation": {"along b": 2.24, "along a": 2.24, "perpendicular to the ab plane": 2.26}, "birefringence_at_long_wavelengths": 0.023, "birefringence_at_589_nm": 0.024, "abbe_number": 22, "onset_of_direct_absorption_at_1_per_μm_eV": 4.17, "onset_above_band_gap_eV": 0.14, "onset_of_direct_absorption_at_10_per_μm_eV": 4.61, "direct_absorption_at_589_nm_per_μm": 0, "efficiency_of_an_ideal_solar_cell_0.5_μm_thick_by_direct_absorption_percent": 0.0}, "ground_state": {"method": "r²SCAN+rVV10", "program": "dft", "energy_above_hull_meV_per_atom": 29, "magnetic_order": "none"}, "notes_on_the_results": {"notes": ["Every transition is moved up by 0.68 eV, which makes the least direct gap 4.14 eV, as in HSE06. The band gap in HSE06 is 4.02 eV, and without phonons nothing is absorbed between the two.", "The transition across r²SCAN+rVV10's least direct gap, at the zone-boundary point k = (0.5, 0, 0), is forbidden or nearly so: its Kane energy 2|p|²/m is under 0.01 eV. The first transition at that point whose mean Kane energy is 1 eV or more lies 1.12 eV higher.", "Some polarisation reaches 1 per μm at 4.14 eV, and at 4.30 eV all of them do, a spread of 0.16 eV. The first polarisation lies along b and the last at 17° from c, 90° apart.", "Up to 11 eV, the mean ε₂, smoothed by 0.1 eV, has a peak of 8.5 at 7.9 eV.", "The onsets share the error of HSE06's gap. In our tests on crystals other than halides to which it gave 4 to 6 eV, HSE06 missed 14 measured band gaps by 0.4 eV on average, nearly always too narrow, and 28 edges of absorption by as much, either way.", "The remaining notes are on the crystal's structure and ground state.", "The crystal lies 29 meV per atom above another structure of this formula, one built by analogy with a form of Sr₂SiS₄, in space group P2_1/m.", "Another structure of this formula, one from the Materials Project in space group Pnma, lies 26 meV per atom below the crystal."]}, "run_times": {"this_property": ["HSE06 single point with band energies (28 atoms, 12 k-points, bands at 7 k-points): 28 s on 32 vCPUs (AMD EPYC).", "r²SCAN+rVV10 single point with independent-particle optics (28 atoms, 24 k-points, 269 bands, k·p interpolation between the k-points): 68 s on 16 vCPUs (AMD EPYC).", "r²SCAN+rVV10 single point with independent-particle optics (28 atoms, 24 k-points, 1 k-point for the optics, 98 empty bands): 31 s on 16 vCPUs (AMD EPYC).", "Together these used 41 vCPU-minutes."]}}